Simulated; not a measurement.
{"step": "AlH(CH3)2* + Ti(CH3)Cl3* → AlH(CH3)2Cl* + Ti(CH3)Cl2*", "face": "γ-TiAl(110)", "about": "Part of a network of reactions for the thermal atomic layer deposition of TiAl on itself. The slab was cut from the crystal at rev-vdW-DF2's lattice (a = 2.808, c = 4.064 Å), and is 8.4 Å thick, with its lowest 57% of atoms held and Al outermost. Its indices are those of the usual four-atom cell, whose a is √2 times that one. In rev-vdW-DF2 it had the lowest surface energy, by only 1 to 3%, of 8 endings of 5 low-index faces that aren't polar, each in its smallest cell, at chemical potentials midway between those of the film's equilibria with its two neighbouring solids. In rev-vdW-DF2's tests of this slab with Cl, CO and an adatom, a finer k-mesh than the energies' moved an energy of adsorption by up to 0.02 eV (1.3%), a wider cell (where the site was the same) by 0.02 eV (1.4%), and more held layers by 0.09 eV (6.0%), where the percentages are of those energies' mean size. The film is taken to be this form of the crystal, though it may grow in another, or be amorphous. The clean slab has no moment in rev-vdW-DF2, but r²SCAN+rVV10 has a magnetic state that is 5 meV an atom lower, which isn't used.", "method": "Plane-wave PAW DFT in our DFT code. rev-vdW-DF2 made the structures and vibrations, from starts that learned potentials proposed, and r²SCAN+rVV10, optB88-vdW and RPBE are single points on those structures. optB88-vdW is close kin to rev-vdW-DF2, so their agreement shows little, and RPBE has no dispersion, so it binds large fragments too weakly. A star marks what is adsorbed. Each fragment is alone in its cell on a clean face, where a film that grows is crowded and rough. Energies are electronic, with no zero-point energy unless they say so. The slab is Al48Ti36, with its lowest 48 atoms held, in a cell of 1.37 nm² by 27.5 Å, with a dipole correction. Its k-mesh is 2×2 shifted for structures and 3×3 for energies, which are extrapolated from a Gaussian smearing of 0.2 eV. Each energy had a search for lower electronic states. rev-vdW-DF2's also tested for a magnet, and the other methods have spin only where it found one. Wavenumbers are with the slab held still, so by the reduced mass the stretch of a bond to one of its atoms is too low, by up to about half where that atom is much the lighter. Reactants and products are each at their lowest found, and apart, from runs that aren't among those timed here. For a metal complex that any cycle doses, a whole silane, H2, O2, O3 and N2O, that is only among the forms in which it lands from the gas. Atoms count as bonded within 1.22 times the sum of their covalent radii plus 0.1 Å, and hollows of different stacking aren't told apart.", "search": "The learned potential PET-MAD began 36 scans and 80 guesses with the bonds half made, and refined the lowest, which it also tried at 24 other places. Another learned potential climbed from 32 copies of the lowest tops. DFT tried 4 of the lowest paths, and a lower one may exist. Moves between sites and conformers are taken to be faster than the step. One calculator jumped between all these structures, which is the likely cause of any warning on its trajectory's energy.", "known_errors": ["Against 15 barriers of small molecules on Ru, Rh, Ir and NiAl, derived from measurements (three are those of functionals that match molecular beams, one of them RPBE), the mean absolute error was 0.41 eV (46% of the mean size) in rev-vdW-DF2, 0.50 (55%) in r²SCAN+rVV10, 0.35 (39%) in optB88-vdW and 0.16 (18%) in RPBE. On average rev-vdW-DF2 put the 7 from the gas 0.56 eV (77%) too low, the 5 splittings on the surface 0.29 eV (31%) too low and the 3 recombinations 0.28 eV (22%) too high. In rev-vdW-DF2, 29 differences between them of over 0.2 eV (0.87 on average) were 58% off, and 86% had the right sign. So rev-vdW-DF2 missed our pass mark (0.2 eV and 25%, with differences under 50% off and 85% right in sign). RPBE met it. Trends between faces are barely tested. No measured case had a halogen, a precursor or a large ligand, or was on Mo or a silicide.", "In all 26 whole reactions that were checked against tabulated enthalpies (of metal halides, carbonyls and RuO₄), all four methods put the way from the gaseous precursor to the film too far uphill, by a mean 1.6 to 1.9 eV a molecule (47% to 57% of the mean size). Their spread doesn't show this error, and how it's shared among the steps is unknown.", "A random 162 steps were searched again on PET-MAD alone, about three times as hard and from another seed. In rev-vdW-DF2 its top was over 0.1 eV lower (about 14% of a typical barrier) in 24, and that much higher in 11. Only 10 of the lower ones were converged saddles that lead to the products, and those were at most 0.5 eV lower.", "As a test of the program alone, VASP made r²SCAN+rVV10 single points on the same structures for 1099 steps of smaller fragments without spin. Its barriers differed from our DFT code's by a mean 0.004 eV (0.6% of their mean size), and by at most 0.03."], "outcome": "The top is a saddle that was converged on DFT's forces, with a negative curvature along its mode. DFT relaxations from its two sides gave the structures before and after it. Those could stop at 0.05 eV/Å, so either may be a shelf and no true minimum.", "top_above_the_reactants_eV": {"rev-vdW-DF2": 0.97, "r²SCAN+rVV10": 1.16, "optB88-vdW": 0.85, "RPBE": 0.99, "range": "0.31 eV, 31% of their mean size (0.31 eV without RPBE)"}, "reaction_energy_eV": {"rev-vdW-DF2": 0.36, "r²SCAN+rVV10": 0.34, "optB88-vdW": 0.37, "RPBE": 0.29, "range": "0.08 eV, 24% of their mean size (0.03 eV without RPBE)", "signs": "agree"}, "rates": {"about": "By transition-state theory, at kT/h over the highest in free energy of the top and the two sides, with no tunnelling, diffusion or count of equivalent paths. Where two fragments meet, a constant is per site, and is to be multiplied by both coverages. The adsorbate's atoms vibrate harmonically on a rigid slab, with imaginary modes and those under 50 cm⁻¹ raised to that, which understates the entropy of what is loosely bound.", "°C": [200, 300, 400], "forward": {"rev-vdW-DF2_zero_point_change_to_the_top_eV": 0.01, "rev-vdW-DF2_prefactor_over_the_top_at_300_°C_per_s": "1.6e+13", "log10_rate_constant_per_s": {"rev-vdW-DF2": [2.7, 4.6, 5.9], "r²SCAN+rVV10": [0.7, 2.9, 4.4], "optB88-vdW": [4.0, 5.6, 6.7], "RPBE": [2.5, 4.4, 5.7], "range": [3.3, 2.7, 2.3], "range_without_RPBE": [3.3, 2.7, 2.3]}}, "backward": {"rev-vdW-DF2_zero_point_change_to_the_top_eV": 0.01, "rev-vdW-DF2_prefactor_over_the_top_at_300_°C_per_s": "1.1e+13", "log10_rate_constant_per_s": {"rev-vdW-DF2": [6.4, 7.5, 8.4], "r²SCAN+rVV10": [4.1, 5.7, 6.8], "optB88-vdW": [7.8, 8.7, 9.4], "RPBE": [5.4, 6.7, 7.7], "range": [3.7, 3.0, 2.6], "range_without_RPBE": [3.7, 3.0, 2.6]}}}, "in_rev-vdW-DF2": {"apart": {"AlH(CH3)2*": "Al to 2 Al and 2 Ti; C to 1 Al; H to 1 Al and 1 Ti", "Ti(CH3)Cl3*": "Ti to 4 Al and 1 Ti; C to 1 Al; Cl to 1 Al (×3)", "AlH(CH3)2Cl*": "Al to 4 Al and 1 Ti; C to 1 Al (×2); H to 2 Ti", "Ti(CH3)Cl2*": "Ti to 4 Al and 1 Ti; C to 1 Al; Cl to 1 Al (×2)"}, "along_the_path": {"before": {"eV_against_the_top_on_the_structures_mesh": -0.78, "parting_Ti11–Cl17_Å": 2.41, "forming_Al1–Cl17_Å": 3.29, "bonded": "Al to 3 Al and 1 Ti; H to 1 Al; Ti to 4 Al and 1 Ti; C to 1 Al; Cl to 1 Al (×3)"}, "top": {"eV_against_the_top_on_the_structures_mesh": 0.0, "parting_Ti11–Cl17_Å": 3.65, "forming_Al1–Cl17_Å": 2.98, "bonded": "Al to 2 Al; H to 1 Al; Ti to 4 Al and 1 Ti; C to 1 Al; Cl to 1 Al (×3)"}, "after": {"eV_against_the_top_on_the_structures_mesh": -0.16, "parting_Ti11–Cl17_Å": 4.78, "forming_Al1–Cl17_Å": 2.79, "bonded": "Al to 2 Al; H to 1 Al; Ti to 4 Al and 1 Ti; C to 1 Al; Cl to 1 Al (×3)"}}, "at_the_top": {"bonds_to_the_slab_Å": {"Al1–Al(s)": [2.7, 3.09], "H10–Al(s)": [1.69], "Ti11–Ti(s)": [2.65], "Ti11–Al(s)": [2.75, 2.83, 2.89, 2.95], "C12–Al(s)": [2.18], "Cl16–Al(s)": [2.38], "Cl17–Al(s)": [2.32], "Cl18–Al(s)": [2.4]}, "own_bonds_Å": {"Al1–C2": 1.99, "Al1–C6": 1.99, "Al1–H10": 1.8, "Ti11–C12": 2.27, "Ti11–Cl16": 2.41, "Ti11–Cl18": 2.42}, "bader_charge_e": -2.36, "bader_charges_e": {"Al1": 1.89, "C2": -0.68, "C6": -0.69, "Ti11": 1.11, "C12": -0.73, "Cl16": -0.76, "Cl17": -0.83, "Cl18": -0.75}, "work_function_eV": {"clean": 4.29, "with_it": 4.63}, "d_band_centre_of_the_bonded_atoms_when_clean_eV": 1.13, "largest_move_of_a_slab_atom_Å": 0.24, "wavenumbers_cm-1": "55i 53 68 72 85 88 104 110 116 119 128 140 154 160 167 168 171 190 197 226 240 263 273 315 409 530 569 577 588 628 644 664 672 691 1079 1156 1163 1200 1349 1386 1390 1391 1394 1401 1490 2793 2900 2913 2926 2965 2984 2998 3007 3015", "structure_Å": "Al1 0.00 0.00 1.98; C2 0.23 1.75 2.89; H3 -0.39 2.56 2.48; H4 -0.05 1.61 3.95; H5 1.28 2.09 2.88; C6 -0.51 -1.63 2.98; H7 -0.10 -2.55 2.53; H8 -0.09 -1.54 4.00; H9 -1.60 -1.77 3.09; H10 1.74 -0.40 1.80; Ti11 -4.42 3.97 1.41; C12 -2.62 5.02 2.31; H13 -2.81 4.13 2.96; H14 -3.01 5.91 2.82; H15 -1.51 5.09 2.33; Cl16 -5.92 2.37 2.41; Cl17 -2.88 0.75 2.15; Cl18 -5.83 5.68 2.36; Al(s) 1.92 -0.35 0.12; Al(s) -2.45 -0.31 0.13; Ti(s) -4.48 3.90 -1.24; Al(s) -2.32 2.50 -0.07; Al(s) -6.51 2.46 0.11; Al(s) -2.32 5.24 0.16; Al(s) -6.52 5.33 0.09"}}, "doubts": ["Some of these results are doubtful; see the notes after them."], "notes_on_the_results": {"doubts": ["AlH(CH3)2Cl* is 0.19 eV higher in rev-vdW-DF2 in the lowest pose found with no bond past the usual limit.", "Ti(CH3)Cl2* has a moment, but r²SCAN+rVV10 would make the whole slab a magnet. So that method ran without spin, and its energy includes rev-vdW-DF2's change with spin, of -0.01 eV.", "Ti(CH3)Cl2* has a moment in RPBE that differs from rev-vdW-DF2's by over 2 μB, so that energy may include the slab's own magnetism."]}, "run_times": ["a search for a fragment's poses with the learned potential PET-MAD (94 atoms): 965 s on 16 vCPUs (AMD EPYC).", "a search for a step's saddles with the learned potential PET-MAD (102 atoms): 3,974 s on 16 vCPUs (AMD EPYC).", "rev-vdW-DF2 search for a saddle and its ends in our DFT code, with the learned potential PET-MAD choosing the steps, 2 runs (102 atoms): 704 to 1,234 s each on 16 vCPUs (AMD EPYC).", "rev-vdW-DF2 relaxation of a slab in our DFT code (84 atoms): 24 s on 16 vCPUs (AMD EPYC).", "rev-vdW-DF2 single point on a slab in our DFT code, with a search for lower electronic states, 3 runs (84 to 102 atoms): 22 to 419 s each on 16 vCPUs (AMD EPYC).", "r²SCAN+rVV10 single point on a slab in our DFT code, with a search for lower electronic states, 2 runs (84 to 102 atoms): 122 to 160 s each on 16 vCPUs (AMD EPYC).", "optB88-vdW single point on a slab in our DFT code, with a search for lower electronic states, 2 runs (84 to 102 atoms): 37 to 197 s each on 16 vCPUs (AMD EPYC, Intel Xeon).", "RPBE single point on a slab in our DFT code, with a search for lower electronic states, 2 runs (84 to 102 atoms): 27 to 45 s each on 16 vCPUs (AMD EPYC).", "searches for saddles and their ends with a learned potential, and not DFT (102 atoms): 41 s on one shared H100.", "rev-vdW-DF2 force constants of an adsorbate by finite differences in our DFT code, 3 runs (102 atoms): 580 to 725 s each on 16 vCPUs (AMD EPYC)."]}